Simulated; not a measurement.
{"formula": "TlF5", "space_group": "Cm", "property": "spin–orbit splittings at the band edges", "method": {"name": "r²SCAN with spin–orbit coupling", "program": "dft", "known_error": "In our tests on 11 semiconductors with no atom heavier than tellurium, r²SCAN's split-off energies were typically 5% under the measured ones (in Carrier and Wei, arXiv:cond-mat/0403409), while its gaps are usually too narrow, and its spin splittings have had only one test against measurement (Sakano et al., arXiv:1205.3005)."}, "notes": ["The bands, and so the gap, were made self-consistent with spin–orbit coupling, with no atom moved.", "Coordinates of k are in the reciprocal axes of the conventional cell.", "The remaining notes are on the crystal's structure and ground state.", "The gap of a halide in r²SCAN+rVV10 is typically 25 to 35% too narrow, by our tests."], "values": {"r²SCAN_gap_without_the_coupling_eV": 3.12, "r²SCAN_gap_with_the_coupling_eV": 3.12, "valence_top_at": "zone-boundary point k = (1, 0, 0)", "conduction_bottom_at": "near k = (0.07, 0, 0.21)", "valence_spin_splitting_meV": 0, "valence_spin_splitting_coefficient_α_eV_Å": "under 0.05", "conduction_spin_splitting_meV": 0}, "structure": {"cell": {"a": 7.962, "b": 3.218, "c": 6.996, "beta": 113.9}, "sites": [["Tl", "2a", 0, 0, 0], ["F", "2a", 0.025, 0, 0.5801], ["F", "2a", 0.3518, 0, 0.7888], ["F", "2a", 0.5102, 0, 0.2173], ["F", "2a", 0.7027, 0, -0.0015], ["F", "2a", 0.8354, 0, 0.4502]], "relaxed_in": "r²SCAN+rVV10", "starting_structure": "a calculated one from the Alexandria database"}, "ground_state": {"method": "r²SCAN+rVV10", "program": "dft", "energy_above_hull_meV_per_atom": 87, "magnetic_order": "none"}, "notes_on_the_results": {"notes": ["Without the coupling, neither edge is a threefold level that lies clear of the other bands, so no split-off energy is given.", "Spins at the valence edge: the band's two branches lie within 1 meV of each other. Near the zone-boundary point k = (1, 0, 0) they have no splitting that is linear in k, or one with a coefficient under 0.05 eV Å. The fit gives about 0.014, which is too small to be resolved here.", "Spins at the conduction edge: the band's two branches lie within 1 meV of each other. The edge is a valley away from the k-points at which time reversal makes them meet, so it has no linear coefficient. Of such points the band comes nearest to the edge at Γ, 19 meV higher, near which its branches part by 2αk, with α of 0.05 eV Å along [0 1 0] and next to nothing across it."]}, "run_times": {"this_property": ["r²SCAN single point, 2 runs (6 atoms): 8 s (120 k-points) and 16 s (480 k-points) on 4 vCPUs (Intel Xeon).", "r²SCAN single point with band energies, 2 runs (6 atoms, 120 k-points): 9 s (bands at 23 k-points) and 22 s (bands at 218 k-points) on 4 vCPUs (Intel Xeon).", "r²SCAN+SOC single point with band energies (6 atoms, 120 k-points, with a search for the band edges over many further k-points): 16 s on 16 vCPUs (Intel Xeon).", "Together these used 7.9 vCPU-minutes."]}}